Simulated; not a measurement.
{"formula": "As2Te2Se", "space_group": "R-3m", "property": "point defect", "of": {"defect": "Se vacancy"}, "method": {"name": "r²SCAN+rVV10 supercell at one k-point, searched from several starting structures in PBEsol, corrected for its size, and set against HSE06's band edges", "program": "VASP 6.6.1, with our DFT code for the band edges and the permittivity, and pydefect 0.10.1 for the correction", "known_error": "Seven anion vacancies' levels were 0.6 eV from measured ones on average; formation energies were 0.5 eV off for Schottky and Frenkel pairs, nearly all in halides, and a like calculation of neutral oxygen vacancies was 0.8 eV off."}, "notes": ["Only the nearest neighbours are listed, so longer bonds may be left out.", "The remaining notes are on the crystal's structure and ground state.", "Without spin–orbit coupling, a narrow gap in r²SCAN+rVV10 of a compound of Sb, Te, Hg or Tl can be too wide as well as too narrow.", "With spin–orbit coupling a gap in r²SCAN+rVV10 is usually too narrow, so it needn't be nearer the real one than the gap without."], "caution": "Some of these results are doubtful; see the notes after them.", "values": {"host_band_gap_eV": 0.82, "stable_charges": [2, 0], "further_charges_may_be_stable": true, "transition_levels": [{"charges": "+2/0", "above_valence_band_eV": 0.55, "below_conduction_band_eV": 0.27}], "formation_energy_with_fermi_level_at_valence_band_top_eV": {"+2": 0.14, "0": 1.23}, "formation_energy_with_fermi_level_in_mid_gap_eV": 0.96, "growth_for_these_energies": {"favours_the_defect": "most", "chemical_potentials_from_elements_at_0_K_eV": {"Se": -0.23}, "in_equilibrium_with": ["elemental As", "solid As₂Te₃ from the Materials Project"]}, "opposite_growth": {"chemical_potentials_from_elements_at_0_K_eV": {"Se": -0.22}, "in_equilibrium_with": ["elemental Te", "solid As₂Se₃ from the Materials Project"], "adds_to_formation_energy_eV": 0.01}}, "structure": {"cell": {"a": 3.954, "c": 29.543}, "sites": [["As", "6c", 0, 0, 0.3898], ["Te", "6c", 0, 0, 0.2221], ["Se", "3a", 0, 0, 0]], "relaxed_in": "r²SCAN+rVV10", "starting_structure": "a calculated one, made by putting other elements into a structure from the Materials Project or the Crystallography Open Database and relaxing it with the learned potential PET-OMat"}, "ground_state": {"method": "r²SCAN+rVV10", "program": "our DFT code", "energy_above_hull_meV_per_atom": 2, "magnetic_order": "none"}, "notes_on_the_results": {"notes": ["Charges from +2 to 0 were calculated, in a supercell of 50 atoms whose images lie 10.5 Å apart. There, at one mean-value k-point, away from Γ, VASP relaxed eight defect structures with PBEsol, and then, with r²SCAN+rVV10, the best at each charge that the defect held. A relaxation stops, often at its first step in the second functional, once it is predicted to gain under 4 meV more in the first or 8 meV in the second, and that gain is counted. One that runs out of steps may have up to 50 meV left. The size correction (after Kumagai and Oba) uses a static permittivity of 23 to over 200 by axis.", "Aligned by the mean electrostatic potential, HSE06's valence-band top lies 0.12 eV below r²SCAN+rVV10's, and its conduction-band bottom 0.12 eV above r²SCAN+rVV10's, whose gap is 0.58 eV with the supercell's settings. These values leave out spin–orbit coupling, which narrows the ground state's gap by 0.18 eV. Unless it is said below, a deep level stays put while those edges move, so its depth changes by that edge's shift.", "The level (+2/0) takes more than one electron at once (negative U), and there the charge +1 lies 0.27 eV higher by a hydrogen-like estimate.", "At a charge of +2, its 6 nearest As (at first 2.83 Å away) move about 0.05 Å outwards. At a charge of 0, one As atom nearby moves 1.1 Å towards the site, and then has 2 Te at 2.63 Å and 1 As at 2.68 Å.", "These energies put the crystal 2 meV per atom above its competing phases of other formulas, which is within the functional's error, so it is taken as level with them, which narrows the chemical potentials' range or fixes them.", "No run was made at a negative charge, since the search stops where PBEsol shows no level of the defect's own for more electrons, so such a state isn't ruled out."]}, "run_times": {"this_property": ["Our DFT code, r²SCAN single point, 2 runs (5 atoms): 5 s (100 k-points) and 9 s (392 k-points) on 4 vCPUs.", "Our DFT code, r²SCAN single point with band energies, 4 runs (5 atoms): from 6 s (169 k-points, bands at 4 k-points) to 12 s (200 k-points, bands at 105 k-points) on 4 vCPUs (AMD EPYC), summing to 36 s.", "Our DFT code, HSE06 single point with band energies (5 atoms, 121 k-points, bands at 9 k-points): 1.9 min on 16 vCPUs (AMD EPYC).", "Our DFT code, r²SCAN DFPT Γ-point phonons, permittivity and Born charges with their ground state (5 atoms, 392 k-points, further k-points of its own for the field's response): 83 s on 16 vCPUs (AMD EPYC).", "Our DFT code, r²SCAN DFPT Γ-point phonons with their ground state (5 atoms, 1,250 k-points): 58 s on 16 vCPUs (AMD EPYC).", "pydefect, finite-size charge corrections, 6 runs: 2 to 3 s each on 4 vCPUs, summing to 17 s.", "Its runs, timed or not, include those on the perfect crystal, and any on an element, but not those behind its hull of competing phases."]}}